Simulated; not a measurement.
{"formula": "CoS2", "space_group": "Pa-3", "property": "shifts of the vibrations at Γ with pressure", "method": {"name": "harmonic modes at Γ, from force constants by displacements in r²SCAN, in cells with 2% less and more volume, with the shape and atoms relaxed, in the same magnetic order", "program": "The DFT code, with our own scripts for the modes and their slopes", "known_error": "In our only test on a metal, Sb, the slope was nearly twice the measured one, while in 14 insulators without moments, half of 62 measured slopes, all under 10 cm⁻¹ per GPa, were met within 0.4."}, "notes": ["A Grüneisen parameter is −d ln ν/d ln V, and a slope is that times the frequency over the bulk modulus, both at zero pressure and 0 K.", "In our tests on 20 non-magnetic metals in r²SCAN, 1.5 times the k-points along each axis changed the highest line's Grüneisen parameter by 3% or less in 18, and by 10 and 14% in the other two.", "In our tests, two codes' Grüneisen parameters differed by up to 0.15 for lines above 170 cm⁻¹, and mostly by up to 0.4 for those from 90 to 150, and none under 90 was compared.", "The k-points can move a metal's low modes far: in our tests a denser mesh raised one by half in one metal, and made a large imaginary one real in another.", "The remaining notes are on the crystal's structure and ground state.", "Without a U, r²SCAN can turn an insulating sulfide or selenide with moments into a metal, as r²SCAN did GaV₄S₈ in our tests, though most such metals had no gap in HSE06 either.", "r²SCAN can give a metal moments that are too large, or that the real one lacks, and can choose the wrong order."], "caution": "Some of these results are doubtful; see the notes after them.", "values": {"highest_mode_slope_cm-1_per_GPa": 2.1, "highest_mode_gruneisen_parameter": 0.57, "least_gruneisen_parameter_of_modes_from_50_cm-1": 0.32, "modes": [{"frequency_cm-1": 172, "symmetry": "Au", "allowed_in": "neither Raman nor infrared", "gruneisen_parameter": 1.38, "slope_cm-1_per_GPa": 2.0, "kinetic_energy_and_motion": "Co 77%, S 23%"}, {"frequency_cm-1": 174, "symmetry": "Tu", "allowed_in": "infrared", "gruneisen_parameter": 0.97, "slope_cm-1_per_GPa": 1.4, "kinetic_energy_and_motion": "Co 69%, S 31%"}, {"frequency_cm-1": 192, "symmetry": "Eu", "allowed_in": "neither Raman nor infrared", "gruneisen_parameter": 0.98, "slope_cm-1_per_GPa": 1.6, "kinetic_energy_and_motion": "Co 79%, S 21%"}, {"frequency_cm-1": 220, "symmetry": "Tu", "allowed_in": "infrared", "gruneisen_parameter": 1.87, "slope_cm-1_per_GPa": 3.5, "kinetic_energy_and_motion": "Co 99%"}, {"frequency_cm-1": 274, "symmetry": "Tu", "allowed_in": "infrared", "gruneisen_parameter": 1.36, "slope_cm-1_per_GPa": 3.2, "kinetic_energy_and_motion": "S 71%, Co 29%"}, {"frequency_cm-1": 275, "symmetry": "Tg", "allowed_in": "Raman", "gruneisen_parameter": 1.29, "slope_cm-1_per_GPa": 3.0, "kinetic_energy_and_motion": "S 100%"}, {"frequency_cm-1": 284, "symmetry": "Eg", "allowed_in": "Raman", "gruneisen_parameter": 1.27, "slope_cm-1_per_GPa": 3.1, "kinetic_energy_and_motion": "S 100%"}, {"frequency_cm-1": 285, "symmetry": "Au", "allowed_in": "neither Raman nor infrared", "gruneisen_parameter": 1.1, "slope_cm-1_per_GPa": 2.7, "kinetic_energy_and_motion": "S 77%, Co 23%"}, {"frequency_cm-1": 293, "symmetry": "Tu", "allowed_in": "infrared", "gruneisen_parameter": 1.62, "slope_cm-1_per_GPa": 4.1, "kinetic_energy_and_motion": "S 52%, Co 48%"}, {"frequency_cm-1": 294, "symmetry": "Eu", "allowed_in": "neither Raman nor infrared", "gruneisen_parameter": 2.17, "slope_cm-1_per_GPa": 5.5, "kinetic_energy_and_motion": "S 79%, Co 21%"}, {"frequency_cm-1": 316, "symmetry": "Tg", "allowed_in": "Raman", "gruneisen_parameter": 1.37, "slope_cm-1_per_GPa": 3.7, "kinetic_energy_and_motion": "S 100%"}, {"frequency_cm-1": 319, "symmetry": "Tu", "allowed_in": "infrared", "gruneisen_parameter": 1.68, "slope_cm-1_per_GPa": 4.6, "kinetic_energy_and_motion": "S 95%"}, {"frequency_cm-1": 411, "symmetry": "Ag", "allowed_in": "Raman", "gruneisen_parameter": 0.32, "slope_cm-1_per_GPa": 1.1, "kinetic_energy_and_motion": "S 100%; stretches S–S"}, {"frequency_cm-1": 426, "symmetry": "Tg", "allowed_in": "Raman", "gruneisen_parameter": 0.57, "slope_cm-1_per_GPa": 2.1, "kinetic_energy_and_motion": "S 100%; stretches S–S"}], "bulk_modulus_GPa": 117}, "measured": ["Measured: bulk modulus 94 GPa (X-ray diffraction in a diamond anvil cell)."], "structure": {"cell": {"a": 5.528}, "sites": [["Co", "4a", 0, 0, 0], ["S", "8c", 0.3904, 0.3904, 0.3904]], "relaxed_in": "r²SCAN", "starting_structure": "a measured one from the Crystallography Open Database"}, "ground_state": {"method": "r²SCAN", "program": "dft", "energy_above_hull_meV_per_atom": 0, "magnetic_order": "ferromagnetic"}, "notes_on_the_results": {"notes": ["If it's really a metal, free electrons largely hide the infrared lines.", "A separate calculation of its harmonic spectrum, by frozen waves, found no imaginary mode at its own wavevectors.", "The remaining notes are on the crystal's structure and ground state.", "The Co ions lie on a symmetry axis and, by a rough count from the net moment, may have their d level partly filled, and no run started from a Jahn–Teller distortion that alternates from ion to ion. So r²SCAN could have missed a gap that needs such a distortion, or an order of the orbitals or charges."]}, "run_times": {"this_property": ["r²SCAN relaxation in a fixed cell, 3 runs (12 atoms, 9×9×9 k-mesh, spin-polarised): from 10 s (1 step) to 13 s (3 steps) on 16 vCPUs (AMD EPYC), summing to 36 s.", "r²SCAN finite-difference Γ-point phonons with their ground state, 3 runs (12 atoms, 9×9×9 k-mesh, spin-polarised): 5.0 to 5.8 min each on 16 vCPUs (AMD EPYC), summing to 16 min.", "Together these used 4.5 vCPU-hours."]}}